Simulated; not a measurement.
{"formula": "NiV2Se4S2", "space_group": "C2/m", "property": "orbital make-up of the electronic states", "method": {"name": "r²SCAN+rVV10, with Löwdin's projections of the states", "program": "our DFT code", "known_error": "In our tests on 61 crystals, our DFT code and VASP agreed within 0.05 eV on a centre and 1 point on a share nine times in ten, but another choice of orbitals often changes a share by 10 to 60% of itself, and typically moves a centre by 0.1 eV, or by 0.3 for an early metal's d and 0.7 for a metal's p."}, "notes": ["Our DFT code projects the states on free atoms' orbitals, made orthogonal by Löwdin's method, and our own script averages over energy, so counts and shares are approximate.", "A shell's centre is the mean energy of the middle 80% of its filled states, over all its element's atoms, and its marks are the means around their 10% and 90% points. Its count includes its share of the bonds, so a formally empty shell has one too.", "Energies are from the Fermi level, and states are counted down to −12 eV, or −17 for V 3d, Se 4p and S 3p. A shell may have gaps between its marks, so its centre is a mean and needn't be a level. Weight in a distant band can pull a mark far out, and the centre too.", "Densities of states are of both spins, and are converged to about 5%, except beside narrow peaks and in dips. Those at the Fermi level are averaged over about 0.1 eV, so beside a steep edge they take in its tail.", "The rest of the states lies in shells that aren't named, such as most elements' outer s, or in no orbital, as between the atoms. Most metals' empty p shells aren't projected on, so their neighbours' counts and shares take in part of that weight.", "These states are calculated without spin–orbit coupling, which would split Se 4p."], "structure": {"cell": {"a": 12.173, "b": 3.167, "c": 9.742, "beta": 116.1}, "sites": [["Ni", "2a", 0, 0, 0], ["V", "4i", 0.3302, 0, 0.7183], ["Se", "4i", -0.0016, 0, 0.2358], ["Se", "4i", 0.3351, 0, 0.4525], ["S", "4i", 0.1978, 0, 0.1218]], "relaxed_in": "r²SCAN+rVV10", "starting_structure": "a calculated one from the Open Quantum Materials Database"}, "values": {"filled_shells": {"Ni 3d": {"electrons_per_atom": 8.7, "centre_eV": -2.13, "lower_mark_eV": -4.4, "upper_mark_eV": -1.0}, "V 3d": {"electrons_per_atom": 3.8, "centre_eV": -2.5, "lower_mark_eV": -6.7, "upper_mark_eV": -0.6}, "Se 4p": {"electrons_per_atom": 4.3, "centre_eV": -3.35, "lower_mark_eV": -5.8, "upper_mark_eV": -1.0}, "S 3p": {"electrons_per_atom": 4.4, "centre_eV": -3.71, "lower_mark_eV": -5.8, "upper_mark_eV": -1.3}}, "states_at_the_fermi_level_per_eV_per_atom": 0.25, "mean_states_per_eV_per_atom_in_ranges_from_the_fermi_level": {"−1.5 to 0 eV": 0.74, "−0.3 to 0 eV": 0.31, "0 to 0.3 eV": 0.18, "0 to 1.5 eV": 0.58}, "shares_at_the_fermi_level_percent": {"V 3d": 47, "Se 4p": 24, "Ni 3d": 13, "S 3p": 10, "the rest": 6}, "states_at_the_fermi_level_per_eV_per_atom_of_its_element": {"Ni 3d": 0.28, "V 3d": 0.52, "Se 4p": 0.14, "S 3p": 0.11}}, "ground_state": {"method": "r²SCAN+rVV10", "program": "our DFT code", "energy_above_hull_meV_per_atom": 96, "magnetic_order": "none"}, "notes_on_the_results": {"notes": ["Within 1.5 eV of the Fermi level the density of states, per eV and atom and averaged over about 0.1 eV, is highest (1.43) at −1.40 eV. Within 1.5 eV of the Fermi level it is lowest (0.13) at +0.25 eV."]}, "run_times": {"this_property": ["Our DFT code, r²SCAN+rVV10 single point with density of states (9 atoms, 12×12×12 k-mesh, 22×22×22 k-mesh for the density of states): 3.5 min on 16 vCPUs (AMD EPYC)."]}}